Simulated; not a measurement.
{"formula": "TiAg", "space_group": "P4/nmm", "property": "core-level binding energy in X-ray photoemission", "of": {"line": "Ag 3d5/2"}, "method": {"name": "HSE06 without the valence electrons' spin–orbit coupling, with a core electron lifted to the Fermi level on one atom in a supercell of 32 atoms, and the valence electrons relaxed (ΔSCF)", "program": "dft", "known_error": "In our tests without moments, this calculation in HSE06 put 15 measured lines of elements past Ti too low by 0.4 to 2.8 eV, so only differences between one element's crystals should be set against measurements."}, "notes": ["The energies are the calculation's own, with no measured line to set their scale. In the supercell, the DFT code's search for a lower state of the electrons was off. Satellites, vibrations and surfaces are left out."], "values": {"binding_energy_from_the_fermi_level_eV": 366.48, "counted_from": "the Fermi level"}, "structure": {"origin_choice": 2, "cell": {"a": 2.898, "c": 8.16}, "sites": [["Ti", "2c", 0.25, 0.25, 0.1158], ["Ag", "2c", 0.25, 0.25, 0.6273]], "relaxed_in": "r²SCAN", "starting_structure": "a calculated one from the Materials Project"}, "ground_state": {"method": "r²SCAN", "program": "dft", "energy_above_hull_meV_per_atom": 0, "magnetic_order": "none"}, "notes_on_the_results": {"notes": ["The same calculation in plain r²SCAN gives 368.83 eV. Part of that difference is the core's own, and alike in all of the element's crystals."]}, "run_times": {"this_property": ["HSE06 single point (4 atoms, 600 k-points): 44 s on 16 vCPUs (AMD EPYC).", "HSE06 ΔSCF core-level binding energy from a ground state and a spin-polarised core-hole run (32 atoms, 75 k-points): 16 min on 32 vCPUs (AMD EPYC).", "r²SCAN single point (4 atoms, 600 k-points): 6 s on 4 vCPUs (AMD EPYC).", "r²SCAN ΔSCF core-level binding energy from a ground state and a spin-polarised core-hole run (32 atoms, 75 k-points): 2.0 min on 16 vCPUs (AMD EPYC).", "Together these used 9.5 vCPU-hours."]}}